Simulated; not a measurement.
{"formula": "SrBe2N2", "space_group": "I4/mcm", "property": "effective masses", "method": {"name": "r²SCAN without spin–orbit coupling or phonons, as the bare bands' conductivity masses, averaged over each edge's carriers at 300 K", "program": "The DFT code and BoltzTraP2 26.3.1", "known_error": "In our tests against HSE06 with spin–orbit coupling, r²SCAN's mean masses were 8% off for the electrons of 12 semiconductors and 13% off for the holes of nine, which were mostly too light."}, "notes": ["A carrier's mass is the harmonic mean over directions.", "The distance to the next band is the least at one k-point, among the states within 0.1 eV of the edge.", "Coordinates of k are in the reciprocal axes of the conventional cell.", "The remaining notes are on the crystal's structure and ground state.", "The gap in r²SCAN is typically 20 to 30% too narrow, by our tests."], "structure": {"cell": {"a": 5.598, "c": 7.564}, "sites": [["Sr", "4a", 0, 0, 0.25], ["Be", "8h", 0.127, 0.627, 0], ["N", "8h", 0.3321, 0.8321, 0]], "relaxed_in": "r²SCAN", "starting_structure": "a measured one from the Crystallography Open Database"}, "values": {"electron_mass_mₑ": 0.42, "electron_masses_by_direction_mₑ": {"in the ab plane": 0.69, "along c": 0.24}, "electron_density_of_states_mass_mₑ": 0.48, "effective_density_of_conduction_states_at_300_K_per_cm3": 8.4e+18, "conduction_bottom_at": "Γ", "distance_to_the_next_conduction_band_eV": 1.13, "hole_mass_mₑ": 2.4, "hole_masses_by_direction_mₑ": {"in the ab plane": 1.7, "along c": 13}, "hole_density_of_states_mass_mₑ": 6.6, "effective_density_of_valence_states_at_300_K_per_cm3": 4.2e+20, "valence_top_at": "near k = (0.07, 0.07, 0.94)", "distance_to_the_next_valence_band_eV": 0.1}, "ground_state": {"method": "r²SCAN", "program": "dft", "energy_above_hull_meV_per_atom": 0, "magnetic_order": "none"}, "run_times": {"this_property": ["r²SCAN single point with band energies, 3 runs (10 atoms, 75 k-points): from 6 s (bands at 1 k-point) to 14 s (bands at 148 k-points) on 4 vCPUs (AMD EPYC), summing to 28 s.", "r²SCAN single point with band energies, 4 runs (10 atoms, 75 k-points): from 6 s (bands at 229 k-points) to 9 s (bands at 320 k-points) on 16 vCPUs (AMD EPYC), summing to 32 s.", "BoltzTraP2, band interpolation and Boltzmann transport (10 atoms, 4 bands, 646 irreducible k-points): 32 s on 4 vCPUs (AMD EPYC).", "Together these used 13 vCPU-minutes."]}}